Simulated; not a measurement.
{"formula": "Hf3B4", "space_group": "Immm", "property": "surface energy and work function", "of": {"face": "(0 1 1)", "termination": "half a plane of Hf, with Hf at 0.62 Å and B at 1.26 Å beneath it as cut"}, "method": {"name": "r²SCAN on a slab", "program": "dft", "known_error": "In our r²SCAN tests, work functions were 0.2 eV too low on average and up to 0.7 (37 faces of 16 crystals), and five elements' mean surface energies within 21% of measurement; compounds' are untested."}, "notes": ["The surface stress is rough: in our test on one face of a metal, it went from 0.8 to 1.9 N/m with the mesh and the thickness.", "The cut leaves half of one plane on each side, and a face that ends in a whole plane can have very different values.", "The cut breaks 50.2 Hf–B (2.48 to 2.56 Å) and 29.3 Hf–Hf (3.06 to 3.49 Å) bonds per nm², for the two new faces together.", "The slab is bare and stoichiometric. A learned potential (PET-OMat) chose its cut and starting positions, from which r²SCAN relaxed it. A reconstruction may have been missed, and no other thickness was tried.", "The values leave out spin–orbit coupling."], "values": {"surface_energy_J_per_m2": 3.55, "work_function_eV": 3.56, "tensile_surface_stress_averaged_over_directions_N_per_m": 2.5, "outer_atoms_move_out_from_slab_middle_A": {"Hf": -0.17}}, "structure": {"cell": {"a": 3.18, "b": 3.493, "c": 14.617}, "sites": [["Hf", "2a", 0, 0, 0], ["Hf", "4j", 0.5, 0, 0.1834], ["B", "4i", 0, 0, 0.4373], ["B", "4j", 0.5, 0, 0.3721]], "relaxed_in": "r²SCAN", "starting_structure": "a calculated one, made by putting other elements into a structure from the Materials Project or the Crystallography Open Database and relaxing it with the learned potential PET-OMat", "slab": {"atoms": 56, "thickness_A": 13.6, "surface_cell": {"a": 3.18, "b": 15.03, "gamma": 90.0}}}, "ground_state": {"method": "r²SCAN", "program": "dft", "energy_above_hull_meV_per_atom": 9, "magnetic_order": "none"}, "notes_on_the_results": {"notes": ["Another cut of this face gives 3.55 J/m², as the mean of its two sides."]}, "run_times": {"this_property": ["The learned potential PET-OMat, first guess at the structure, which DFT may not use (7 atoms): 10 s on 4 vCPUs (AMD EPYC).", "The learned potential PET-OMat, screening and relaxations of candidate slabs, 3 runs (at most 112 atoms): from 30 s (1 face) to 76 s (13 faces) on 16 vCPUs (Intel Xeon), summing to 2.3 min.", "r²SCAN relaxation in a fixed cell (14 atoms, 132 k-points, cell with vacuum, 5 steps): 67 s on 4 vCPUs (Intel Xeon Platinum 8259CL).", "r²SCAN single point, 2 runs: 36 s (14 atoms, 272 k-points, cell with vacuum) and 55 s (7 atoms, 2,448 k-points) on 4 vCPUs (Intel Xeon 6975P-C).", "r²SCAN relaxation in a fixed cell, 4 runs (cell with vacuum): from 64 s (28 atoms, 55 k-points, 5 steps) to 2.9 min (56 atoms, 30 k-points, 6 steps) on 16 vCPUs (AMD EPYC), summing to 7.3 min.", "r²SCAN single point, 8 runs: from 24 s (7 atoms, 2,688 k-points) to 3.2 min (56 atoms, 64 k-points, cell with vacuum) on 16 vCPUs (AMD EPYC), summing to 9.3 min.", "Together these used 5.3 vCPU-hours.", "These runs were for 5 cuts of its faces together."]}}